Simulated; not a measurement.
{"material": "amorphous SiO₂/largely crystalline HfO₂ with an oxide layer of Pm", "family": "dipole layers between amorphous silica and largely crystalline hafnia", "design": {"dopant": "Pm", "codopant": null, "share": 50}, "added_cations_1e14_per_cm2": {"Pm": 7.26}, "method": "Learned potentials made this structure. NEP89 quenched the two films, and PET-MAD relaxed them, and then, with every mass set to 25 u, melted the middle of the stack at 5000 K, held it at 3200 K for 4.5 ps, cooled it to 1400 K in 9 ps and then to 100 K, and relaxed it. r²SCAN in our DFT code at 500 eV (PAW, Γ point, dipole correction) then relaxed it for up to 12 steps, towards 0.12 eV/Å. Atoms tagged 0 stayed where the potentials put them, and those tagged 2 moved as one body. The undoped stacks' and crystalline oxides' values were calculated beforehand in our DFT code, with the same PAW files. A threshold shift is the vacuum step of a blank, which is the same stack with a layer of HfO₂, less this stack's. The learned potential is poor for open 4f shells, so it melted La in place of Pm, and only the DFT relaxation tells the two apart. There Pm is trivalent, with its 4f electrons held in the core, so their levels are left out of the gap.", "check_against_measurements": "This method missed its check: for six elements, differences between mean shifts were 0.32 V off, where 0.25 was allowed and predicting no change gives 0.44. That supports a large change's direction, and not its size. The other quantities are unchecked. No measured shift was compared for Pm.", "limits": "There is no silicon channel, gate metal or fixed charge, and the layer was put at the interface by hand. The potentials have no explicit long-range electrostatics. PET-MAD's energies favour large dipoles more than r²SCAN's do, so it probably exaggerates differences between layers. The slab's free faces can set its gap. The melt's height is fixed by an assumed volume for each oxide, which the added thickness mostly repeats.", "note": "This is one small glass. Its step scatters from glass to glass by 0.6 to 1.2 V, depending on the layer, so only the mean of many is a prediction. A state's shares are as our DFT code divides it among the atoms, and another division would give other shares.", "caution": "Some of these results are doubtful; see the notes after them.", "zero_of_the_shifts": "The blank only adds HfO₂ to HfO₂, which should shift nothing, yet its vacuum step lies 0.26 ± 0.05 V from that of the stack with no layer, for an unknown cause. So the zero of these shifts is unsure by about that much, and those from the blank were mostly more negative than the measured ones.", "threshold_shift_of_all_cells_V": {"mean": -0.532, "standard_error": 0.08, "cells": 127, "mean_from_the_stack_with_no_layer": -0.267}, "r2SCAN": {"vacuum_step_hafnia_less_silica_eV": -2.17, "slab_gap_eV": 3.861, "highest_filled_state_shares": {"O": 0.95, "Si": 0.03, "Hf": 0.0, "Pm": 0.02}, "lowest_empty_state_shares": {"O": 0.4, "Si": 0.0, "Hf": 0.6, "Pm": 0.0}, "threshold_shift_V": 0.312, "largest_force_left_eV_per_angstrom": 0.151, "dopants": {"Pm": {"effective_coordination_number": 4.83, "oxygen_bond_angstrom": 2.342, "share_of_its_oxygens_on_Si": 0.61, "share_of_its_oxygens_on_Hf": 0.42}}, "Si_O_Si_bridges": 39, "oxygens_on_one_Si": 18, "O_O_bonds": 0}, "structure_from_the_learned_potentials": {"cell_angstrom": [10.5, 10.5, 30.0], "elements": "O O Si O Si O O O O O Si Si O O O O O O O Si O O Si O O O O O Si O O O O Si O Si O Si O O Si O O O Si O O O Si O Si Si Si Si Si O O O O O O O O O Si Si Si Si O Si O Si Hf O O O Hf Hf O O O O O O Hf Hf O O O O O O O O O O O O O O O Hf Hf O O Hf Hf O O Hf Hf O O O Hf O O Hf Hf Hf O Hf O O O O O Hf O O Hf Hf O Hf O O O O Hf Hf O O Hf Hf O Pm Pm O O Pm O Pm Pm Pm O O Pm O O O O O Pm O", "tags": "00010011011110000011101100110101000001010110010010111111110011111000000011221221212122212111122122222211211112222122112211212112221121111212111211111111111111111111", "positions_angstrom": [[3.497, 2.172, 6.547], [4.709, 10.22, 8.874], [0.591, 2.062, 8.909], [7.621, 2.659, 9.682], [2.102, 1.363, 6.557], [1.678, 7.81, 5.449], [0.795, 1.991, 10.518], [3.615, 1.92, 10.736], [9.574, 1.588, 8.565], [8.495, 0.407, 10.752], [6.946, 4.071, 10.059], [9.217, 5.348, 11.741], [5.602, 3.673, 10.895], [1.025, 2.388, 5.892], [9.637, 4.157, 6.64], [4.038, 8.484, 6.101], [7.383, 0.137, 8.516], [5.687, 0.768, 6.707], [4.671, 6.933, 11.077], [4.319, 3.221, 10.012], [9.92, 6.472, 10.792], [10.448, 8.305, 9.182], [4.039, 0.262, 10.344], [7.765, 5.033, 11.046], [1.365, 6.654, 7.83], [8.922, 6.267, 8.26], [7.872, 7.965, 10.132], [2.275, 7.255, 10.034], [2.509, 8.99, 6.207], [9.714, 8.003, 15.421], [2.26, 10.498, 5.682], [2.669, 9.959, 10.614], [4.19, 7.248, 8.478], [8.236, 1.189, 9.384], [9.948, 6.637, 5.914], [6.011, 10.142, 7.848], [7.526, 5.428, 6.22], [3.778, 6.446, 9.848], [5.747, 3.474, 6.622], [1.703, 6.31, 16.952], [4.978, 2.168, 7.161], [9.16, 5.804, 13.253], [10.07, 4.002, 11.495], [4.911, 2.234, 8.804], [9.001, 5.64, 6.769], [6.079, 1.766, 15.247], [5.216, 6.1, 6.582], [1.629, 1.094, 8.105], [0.291, 2.651, 11.912], [0.963, 3.523, 8.269], [2.79, 5.816, 15.77], [9.189, 7.272, 9.55], [4.053, 8.533, 14.62], [1.713, 3.258, 14.583], [9.926, 9.329, 16.285], [3.635, 4.738, 9.691], [3.012, 2.379, 14.945], [1.455, 2.964, 12.978], [6.573, 4.87, 8.675], [2.074, 9.091, 7.76], [5.589, 8.148, 14.337], [5.182, 10.463, 11.48], [9.707, 1.682, 12.679], [0.417, 3.008, 15.53], [9.049, 0.188, 12.261], [6.244, 4.941, 7.068], [4.938, 7.596, 7.11], [1.471, 7.997, 8.755], [6.199, 8.6, 7.382], [1.042, 6.544, 6.231], [1.518, 5.007, 5.947], [0.704, 3.779, 6.666], [9.799, 9.218, 20.397], [3.262, 10.046, 18.612], [6.375, 6.461, 22.736], [9.875, 3.938, 22.546], [6.372, 3.672, 20.375], [8.125, 5.346, 23.028], [8.121, 9.225, 24.482], [9.911, 0.244, 19.119], [6.375, 3.936, 22.544], [8.099, 5.076, 20.834], [2.875, 6.46, 22.737], [0.87, 9.243, 17.152], [4.624, 5.346, 23.028], [1.123, 0.098, 23.014], [8.128, 6.786, 24.548], [6.222, 2.296, 18.618], [9.874, 1.217, 22.728], [3.383, 9.356, 13.41], [8.165, 7.898, 20.664], [0.99, 2.687, 20.032], [4.695, 5.045, 20.916], [4.622, 9.226, 24.486], [4.625, 6.785, 24.551], [10.241, 0.267, 15.587], [6.372, 9.189, 22.532], [4.623, 3.972, 24.497], [9.875, 6.463, 22.726], [4.623, 1.53, 24.542], [9.875, 9.192, 22.53], [6.376, 7.935, 24.118], [4.692, 6.344, 19.244], [4.624, 10.399, 20.855], [2.875, 9.186, 22.532], [8.269, 6.414, 19.191], [9.861, 3.721, 20.449], [2.986, 7.347, 15.09], [2.98, 5.073, 18.982], [1.124, 5.346, 23.027], [9.875, 7.934, 24.113], [1.125, 3.972, 24.499], [1.124, 1.529, 24.544], [1.91, 4.923, 14.71], [2.875, 7.935, 24.119], [2.874, 1.213, 22.726], [2.349, 7.688, 19.24], [4.641, 1.124, 19.15], [9.875, 2.679, 24.126], [6.374, 2.678, 24.124], [10.143, 7.487, 19.273], [2.772, 8.555, 17.28], [8.123, 3.972, 24.5], [4.396, 7.393, 17.522], [2.873, 3.936, 22.543], [4.62, 7.838, 20.625], [1.097, 5.171, 20.85], [4.623, 0.097, 23.012], [1.12, 6.785, 24.548], [6.374, 1.213, 22.73], [8.039, 0.97, 18.798], [2.861, 3.569, 20.296], [8.124, 1.53, 24.546], [2.988, 9.133, 20.466], [7.91, 4.045, 15.456], [9.884, 4.919, 18.78], [1.175, 9.928, 20.906], [1.123, 9.224, 24.484], [1.122, 6.072, 18.98], [8.124, 0.1, 23.013], [8.027, 10.383, 20.82], [6.488, 7.497, 18.973], [6.425, 8.953, 20.425], [2.874, 2.679, 24.122], [6.297, 10.203, 18.75], [0.792, 1.437, 17.558], [4.563, 1.077, 13.844], [3.978, 9.573, 15.909], [7.805, 10.421, 13.236], [8.549, 1.807, 15.03], [4.646, 2.52, 20.652], [6.65, 8.289, 16.678], [6.0, 3.781, 16.566], [6.363, 8.471, 11.77], [8.219, 2.556, 20.207], [3.123, 2.29, 18.61], [1.622, 8.6, 12.039], [10.232, 9.617, 12.264], [8.93, 2.012, 17.408], [8.054, 6.498, 17.182], [4.151, 5.085, 16.105], [6.254, 4.984, 18.844], [9.592, 5.638, 15.503], [8.517, 9.616, 17.165]]}, "structure_after_r2SCAN": {"cell_angstrom": [10.5, 10.5, 30.0], "elements": "O O Si O Si O O O O O Si Si O O O O O O O Si O O Si O O O O O Si O O O O Si O Si O Si O O Si O O O Si O O O Si O Si Si Si Si Si O O O O O O O O O Si Si Si Si O Si O Si Hf O O O Hf Hf O O O O O O Hf Hf O O O O O O O O O O O O O O O Hf Hf O O Hf Hf O O Hf Hf O O O Hf O O Hf Hf Hf O Hf O O O O O Hf O O Hf Hf O Hf O O O O Hf Hf O O Hf Hf O Pm Pm O O Pm O Pm Pm Pm O O Pm O O O O O Pm O", "tags": "00010011011110000011101100110101000001010110010010111111110011111000000011221221212122212111122122222211211112222122112211212112221121111212111211111111111111111111", "positions_angstrom": [[3.497, 2.172, 6.547], [4.709, 10.22, 8.874], [0.591, 2.062, 8.909], [7.57, 2.611, 9.674], [2.102, 1.363, 6.557], [1.678, 7.81, 5.449], [0.758, 2.059, 10.504], [3.644, 1.919, 10.734], [9.574, 1.588, 8.565], [8.549, 0.347, 10.696], [6.946, 4.04, 10.034], [9.268, 5.302, 11.759], [5.602, 3.712, 10.882], [1.025, 2.388, 5.892], [9.637, 4.157, 6.64], [4.038, 8.484, 6.101], [7.383, 0.137, 8.516], [5.687, 0.768, 6.707], [4.726, 6.9, 11.039], [4.32, 3.225, 10.012], [10.03, 6.286, 10.707], [10.448, 8.305, 9.182], [4.122, 0.298, 10.352], [7.901, 4.863, 11.003], [1.365, 6.654, 7.83], [8.922, 6.267, 8.26], [7.962, 7.862, 10.218], [2.296, 7.269, 10.042], [2.509, 8.99, 6.207], [10.445, 7.591, 15.005], [2.26, 10.498, 5.682], [2.772, 9.98, 10.652], [4.19, 7.248, 8.478], [8.236, 1.189, 9.384], [9.948, 6.637, 5.914], [6.011, 10.142, 7.848], [7.526, 5.428, 6.22], [3.796, 6.43, 9.835], [5.747, 3.474, 6.622], [2.206, 5.897, 16.547], [4.978, 2.168, 7.161], [8.98, 5.948, 13.175], [10.241, 4.006, 12.0], [4.911, 2.234, 8.804], [9.001, 5.64, 6.769], [6.546, 1.302, 15.17], [5.216, 6.1, 6.582], [1.629, 1.094, 8.105], [0.355, 2.522, 11.985], [0.963, 3.523, 8.269], [3.288, 5.381, 15.376], [9.262, 7.205, 9.568], [4.508, 8.13, 14.312], [2.164, 2.847, 14.419], [10.453, 8.958, 15.819], [3.62, 4.734, 9.682], [3.502, 1.98, 14.652], [1.642, 2.47, 12.924], [6.573, 4.87, 8.675], [2.074, 9.091, 7.76], [6.06, 7.789, 14.086], [5.332, 10.508, 11.429], [9.735, 1.513, 12.638], [1.033, 2.67, 15.555], [9.182, -0.015, 12.126], [6.244, 4.941, 7.068], [4.938, 7.596, 7.11], [1.471, 7.997, 8.755], [6.199, 8.6, 7.382], [1.042, 6.544, 6.231], [1.518, 5.007, 5.947], [0.704, 3.779, 6.666], [10.294, 8.664, 19.915], [3.723, 9.522, 18.199], [6.857, 5.858, 22.249], [10.357, 3.334, 22.059], [6.834, 3.12, 19.882], [8.607, 4.742, 22.541], [8.602, 8.621, 23.995], [10.37, -0.296, 18.694], [6.857, 3.333, 22.057], [8.559, 4.529, 20.346], [3.356, 5.857, 22.251], [1.342, 8.928, 16.791], [5.106, 4.743, 22.541], [1.605, -0.505, 22.527], [8.61, 6.182, 24.061], [6.7, 1.77, 18.171], [10.356, 0.614, 22.241], [3.892, 8.974, 13.103], [8.648, 7.346, 20.175], [1.428, 2.141, 19.494], [5.179, 4.484, 20.417], [5.104, 8.622, 23.999], [5.106, 6.182, 24.064], [10.757, -0.086, 15.154], [6.854, 8.585, 22.046], [5.104, 3.368, 24.01], [10.356, 5.86, 22.239], [5.104, 0.926, 24.056], [10.357, 8.588, 22.044], [6.857, 7.332, 23.632], [5.159, 5.804, 18.736], [5.134, 9.835, 20.38], [3.356, 8.583, 22.045], [8.76, 5.896, 18.709], [10.304, 3.17, 19.942], [3.469, 6.921, 14.718], [3.444, 4.525, 18.5], [1.605, 4.742, 22.54], [10.357, 7.33, 23.626], [1.607, 3.369, 24.012], [1.606, 0.926, 24.058], [2.395, 4.503, 14.336], [3.356, 7.331, 23.632], [3.355, 0.609, 22.24], [2.794, 7.138, 18.814], [5.11, 0.583, 18.669], [10.356, 2.076, 23.639], [6.856, 2.075, 23.638], [10.634, 6.959, 18.788], [3.166, 8.052, 16.873], [8.605, 3.368, 24.014], [4.871, 6.981, 17.105], [3.354, 3.333, 22.056], [5.092, 7.269, 20.144], [1.573, 4.582, 20.372], [5.104, -0.507, 22.525], [1.601, 6.181, 24.061], [6.856, 0.61, 22.243], [8.519, 0.434, 18.374], [3.321, 3.012, 19.796], [8.606, 0.926, 24.06], [3.477, 8.578, 19.997], [8.381, 3.569, 15.142], [10.328, 4.415, 18.308], [1.658, 9.368, 20.444], [1.605, 8.621, 23.998], [1.585, 5.52, 18.508], [8.606, -0.504, 22.526], [8.483, 9.81, 20.349], [6.956, 6.938, 18.513], [6.888, 8.391, 19.944], [3.356, 2.075, 23.635], [6.762, 9.626, 18.241], [1.268, 0.963, 17.188], [4.984, 0.625, 13.766], [4.387, 9.183, 15.575], [7.975, 10.104, 13.125], [8.893, 1.338, 14.891], [5.102, 1.958, 20.177], [7.088, 7.893, 16.342], [6.453, 3.332, 16.179], [6.408, 8.38, 11.685], [8.669, 1.997, 19.816], [3.581, 1.738, 18.14], [1.868, 8.578, 11.998], [10.431, 9.513, 12.062], [9.462, 1.575, 17.128], [8.548, 6.153, 16.701], [4.647, 4.661, 15.74], [6.724, 4.437, 18.328], [9.914, 5.293, 15.081], [8.968, 9.237, 16.599]]}, "notes_on_the_results": {"known_limit": "Where our DFT code holds a lanthanide's 4f shell in the core, it uses pslibrary's PAW files with an added f projector. That projector was set by agreement with VASP, so a repeat in VASP isn't wholly independent. "}, "run_times": ["melt and quench of 2 cells with the learned potential PET-MAD, 64 runs (164 atoms): 2,072 to 5,028 s each on 4 vCPUs (AMD EPYC, Intel Xeon).", "r²SCAN relaxation in our DFT code, 128 runs (164 atoms): 156 to 1,005 s each on 16 vCPUs (AMD EPYC, Intel Xeon).", "HSE06 single point in our DFT code, 4 runs (164 atoms): 430 to 716 s each on 16 vCPUs (AMD EPYC, Intel Xeon)."]}